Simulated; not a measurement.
{"formula": "Mg3MoN4", "space_group": "C2/m", "property": "Bader charges", "method": {"name": "r²SCAN, with Bader's analysis of the density", "program": "our DFT code", "known_error": "In our tests on over 100 crystals, our DFT code's and VASP's mean charges of an element differed by 0.01 e in the median, and by about 0.3 e at most, in perchlorates, where our DFT code's match a calculation with all the electrons."}, "notes": ["Sites are numbered by element in the order of the structure's list, and are given only where an element's atoms differ by 0.05 e or more.", "A Bader charge is not an oxidation state: in a salt it's usually smaller, and in an alloy it also counts how the atoms share the space.", "Our own script averages the atoms' charges, and gives any maximum of the density on a bond between two like atoms of a non-metal or metalloid to those atoms.", "The remaining notes are on the crystal's structure and ground state.", "The gap in r²SCAN is typically 20 to 30% too narrow, by our tests."], "caution": "The crystal's structure or ground state is in some doubt; see the notes after the results.", "structure": {"cell": {"a": 9.08, "b": 7.12, "c": 6.028, "beta": 90.48}, "sites": [["Mg", "4i", 0.1138, 0, 0.3238], ["Mg", "8j", 0.1175, 0.2678, 0.8317], ["Mo", "4i", 0.3316, 0, 0.6696], ["N", "4i", 0.1247, 0, 0.682], ["N", "4i", 0.3568, 0, 0.3663], ["N", "8j", 0.1234, 0.2755, 0.18]], "relaxed_in": "r²SCAN", "starting_structure": "a calculated one from the Materials Project"}, "values": {"mean_charges_e": {"Mg": 1.72, "Mo": 2.26, "N": -1.85}, "charges_of_unlike_sites_e": {"N1": -1.88, "N2": -1.78, "N3": -1.87}, "mean_basin_volumes_Å3": {"Mg": 5.0, "Mo": 11.0, "N": 17.8}}, "ground_state": {"method": "r²SCAN", "program": "our DFT code", "energy_above_hull_meV_per_atom": 30, "magnetic_order": "none"}, "notes_on_the_results": {"notes": ["The remaining notes are on the crystal's structure and ground state.", "The crystal lies 30 meV per atom above another structure of this formula, one from the Materials Project in space group Pmn2_1."]}, "run_times": {"this_property": ["Our DFT code, r²SCAN single point with Bader charges (16 atoms, 192 k-points): 7 s on 16 vCPUs (AMD EPYC)."]}}